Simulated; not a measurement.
{"formula": "ThMn2Si2", "space_group": "I4/mmm", "property": "Bader charges", "method": {"name": "r²SCAN, with Bader's analysis of the density", "program": "our DFT code", "known_error": "In our tests on over 100 crystals, our DFT code's and VASP's mean charges of an element differed by 0.01 e in the median, and by about 0.3 e at most, in perchlorates, where our DFT code's match a calculation with all the electrons."}, "notes": ["A Bader charge is not an oxidation state: in a salt it's usually smaller, and in an alloy it also counts how the atoms share the space.", "Our own script averages the atoms' charges, and gives any maximum of the density on a bond between two like atoms of a non-metal or metalloid to those atoms.", "Electrons between the atoms, as in an electride, count as an atom's unless the density has a maximum there.", "The values leave out spin–orbit coupling.", "The remaining notes are on the crystal's structure and ground state.", "r²SCAN can give a metal moments that are too large, or that the real one lacks, and can choose the wrong order.", "r²SCAN's large moments on Mn made several metals' volumes over 5% too large in our tests."], "caution": "The crystal's structure or ground state is in some doubt; see the notes after the results.", "values": {"mean_charges_e": {"Th": 1.67, "Mn": 0.31, "Si": -1.15}, "mean_basin_volumes_Å3": {"Th": 22.1, "Mn": 13.5, "Si": 19.6}}, "structure": {"cell": {"a": 4.065, "c": 10.685}, "sites": [["Th", "2a", 0, 0, 0], ["Mn", "4d", 0, 0.5, 0.25], ["Si", "4e", 0, 0, 0.3836]], "relaxed_in": "r²SCAN", "starting_structure": "a measured one from the Crystallography Open Database"}, "ground_state": {"method": "r²SCAN", "program": "our DFT code", "energy_above_hull_meV_per_atom": 0, "magnetic_order": "antiferromagnetic"}, "notes_on_the_results": {"notes": ["The remaining notes are on the crystal's structure and ground state.", "Its volume ends 6% larger than in the measured structure from which it began, which is beyond the usual error."]}, "run_times": {"this_property": ["Our DFT code, r²SCAN single point with Bader charges (10 atoms, 588 k-points, spin-polarised): 13 s on 16 vCPUs (Intel Xeon)."]}}